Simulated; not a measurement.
{"formula": "Cu5Au5Zn2", "space_group": "C2/m", "property": "plasma frequency and Fermi velocity", "method": {"name": "r²SCAN", "program": "The DFT code and BoltzTraP2 26.3.1", "known_error": "In our tests on 28 metals, its plasma frequencies missed the measured ones by 13% in the median and were mostly too high, most of all in the magnets Fe and FeSn, at 1.7 and 2.6 times the measured."}, "notes": ["BoltzTraP2 interpolated the bands from 2378 irreducible k-points. The sums over the Fermi surface are at 300 K, without spin–orbit coupling. The plasma frequency is Drude's, unscreened. All electrons are taken to have one mean free path λ, which isn't calculated. Correlations that make electrons heavier are left out."], "structure": {"cell": {"a": 12.076, "b": 3.622, "c": 8.867, "beta": 116.85}, "sites": [["Cu", "2a", 0, 0, 0], ["Cu", "4i", 0.1754, 0, 0.5084], ["Cu", "4i", 0.2561, 0, 0.2631], ["Au", "2d", 0, 0.5, 0.5], ["Au", "4i", 0.3371, 0, 0.9952], ["Au", "4i", 0.4117, 0, 0.7405], ["Zn", "4i", 0.0903, 0, 0.7503]], "relaxed_in": "r²SCAN", "starting_structure": "a calculated one from the Alexandria database"}, "values": {"plasma_frequency_eV": 7.06, "rms_fermi_velocity_1e5_m_per_s": 10.3, "resistivity_times_mean_free_path_1e-16_ohm_m2": 10.7, "lowest_plasma_frequency_eV": 6.47, "highest_plasma_frequency_eV": 7.69, "resistivity_times_mean_free_path_along_best_axis_1e-16_ohm_m2": 9.33, "resistivity_times_mean_free_path_along_worst_axis_1e-16_ohm_m2": 12.4}, "ground_state": {"method": "r²SCAN", "program": "dft", "energy_above_hull_meV_per_atom": 14, "magnetic_order": "none"}, "notes_on_the_results": {"notes": ["The plasma frequency is 7.69 eV at 18° from [101], 6.95 along b and 6.47 along [10−1], with a root mean square of 7.06. On their own k-mesh, these sums have 0.26 states per eV and atom at the Fermi level.", "The resistivity times λ is 9.33 × 10⁻¹⁶ Ω m² at 15° from [101], 10.9 along b and 12.4 at 4° from [10−1], with a harmonic mean of 10.7."]}, "run_times": {"this_property": ["r²SCAN single point with band energies, 10 runs (12 atoms, 288 k-points): from 16 s (bands at 125 k-points) to 53 s (bands at 314 k-points) on 16 vCPUs, summing to 4.8 min.", "BoltzTraP2, band interpolation and Boltzmann transport, 4 runs (12 atoms, 7 bands): from 11 s (125 irreducible k-points) to 35 s (2,378 irreducible k-points) on 4 vCPUs (AMD EPYC), summing to 76 s.", "Together these used 82 vCPU-minutes."]}}